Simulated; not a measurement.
{"formula": "Cu2NiO4", "space_group": "C2/c", "property": "band gap and magnetic moments under pressure", "method": {"name": "r²SCAN+U (U = 2.4 eV on Ni), from cells of slightly less and more volume with the shape and atoms relaxed, at 0 K", "program": "dft", "known_error": "In our tests of r²SCAN on nine mostly stiff crystals without moments, the gap's dE/d ln V was on average 1.0 eV from the measured one and its dE/dP 7 meV per GPa, though a soft crystal's error per GPa can be many times that, and those tests say nothing of a magnet's slopes."}, "notes": ["The remaining notes are on the crystal's structure and ground state.", "r²SCAN binds monovalent Cu in oxides too weakly against divalent Cu and the metal, by about 0.1 eV for each Cu atom in our test against measurement. So it makes Cu₂O unstable against CuO and Cu, though the real one is stable.", "In our tests on oxides of divalent Mn or Ni, the gap in r²SCAN with a U was mostly too narrow, by up to 1.8 eV.", "r²SCAN+U can choose the wrong magnetic order, or give one to a crystal that really has none."], "caution": "Some of these results are doubtful; see the notes after them.", "values": {"gap_slope_with_pressure_meV_per_GPa": -0.1, "gap_slope_with_log_volume_eV": 0.01, "least_direct_gap_slope_with_log_volume_eV": 0.06, "log_moment_slope_with_log_volume": 0.08, "hydrostatic_bulk_modulus_GPa": 146}, "structure": {"cell": {"a": 7.344, "b": 9.602, "c": 5.285, "beta": 133.24}, "sites": [["Cu", "4a", 0, 0, 0], ["Cu", "4c", 0.25, 0.25, 0], ["Ni", "4e", 0, 0.4186, 0.25], ["O", "8f", 0.1776, 0.1617, 0.6366], ["O", "8f", 0.2001, 0.4166, 0.7782]], "relaxed_in": "r²SCAN+U (U = 2.4 eV on Ni)", "starting_structure": "a calculated one from the Materials Project"}, "ground_state": {"method": "r²SCAN+U", "program": "dft", "energy_above_hull_meV_per_atom": 75, "band_gap_eV": 0.58, "magnetic_order": "antiferromagnetic"}, "notes_on_the_results": {"notes": ["With 2% less and more volume (steps of 0.02 in ln V), and the shape and atoms relaxed, in the same magnetic order, the pressure changes by +3.07 and −2.77 GPa, which is a bulk modulus of 146 GPa. Each 1% of volume changes a by 0.26%, b by 0.27% and c by 0.41%, and the angles too.", "The r²SCAN+U gap changes by −1 meV when squeezed and by −1 meV when stretched, so dE/d ln V is 0.01 eV and dE/dP is −0.1 meV per GPa. The two sides differ, so that slope is rough.", "The least direct gap changes by −2 meV when squeezed and by 0 meV when stretched, so its dE/d ln V is 0.06 eV and its dE/dP is −0.4 meV per GPa. The two sides differ, so that slope is rough.", "The integral of the spin density's size, which is 0.28 μB per atom, changes by −0.16% when squeezed and by +0.16% when stretched, so d ln m/d ln V is 0.08.", "A slope of under 1 eV in the volume is within the method's error, so even its sign is unsure."]}, "run_times": {"this_property": ["r²SCAN+U relaxation in a fixed cell, 9 runs (28 atoms, 168 k-points, spin-polarised): from 2.0 min (3 steps) to 3.4 min (4 steps) on 16 vCPUs (AMD EPYC), summing to 25 min.", "r²SCAN+U single point with band energies, 3 runs (28 atoms, 168 k-points, bands at 69 k-points, spin-polarised): 47 to 80 s each on 16 vCPUs (AMD EPYC), summing to 3.4 min.", "Together these used 7.6 vCPU-hours."]}}